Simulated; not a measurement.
{"formula": "HfNI", "space_group": "R-3m", "property": "orbital make-up of the electronic states", "method": {"name": "r²SCAN+rVV10, with Löwdin's projections of the states", "program": "our DFT code", "known_error": "In our tests on 61 crystals, our DFT code and VASP agreed within 0.05 eV on a centre and 1 point on a share nine times in ten, but another choice of orbitals often changes a share by 10 to 60% of itself, and typically moves a centre by 0.1 eV, or by 0.3 for an early metal's d and 0.7 for a metal's p."}, "notes": ["Our DFT code projects the states on free atoms' orbitals, made orthogonal by Löwdin's method, and our own script averages over energy, so counts and shares are approximate.", "A shell's centre is the mean energy of the middle 80% of its filled states, over all its element's atoms, and its marks are the means around their 10% and 90% points. Its count includes its share of the bonds, so a formally empty shell has one too.", "What a shell has below the lowest energy that is counted, as in the 2s bands of N, O and F, is left out, so its count can be short.", "Energies are from the valence-band top, and states are counted down to −12 eV. A shell may have gaps between its marks, so its centre is a mean and needn't be a level. Weight in a distant band can pull a mark far out, and the centre too.", "The shares of the highest filled and the lowest empty state are means over any states that are degenerate with them. Those within 0.3 eV can differ, since a flatter band nearby can outweigh that state.", "The rest of the states lies in shells that aren't named, such as most elements' outer s, or in no orbital, as between the atoms. Most metals' empty p shells aren't projected on, so their neighbours' counts and shares take in part of that weight.", "These states are calculated without spin–orbit coupling, which would split Hf 5d and I 5p.", "The remaining notes are on the crystal's structure and ground state.", "A real form can lie above another if it is made at high pressure or temperature. DFT can also misrank two forms, as r²SCAN puts rutile above anatase, and hcp Co above bcc.", "The gap in r²SCAN+rVV10 is typically 20 to 30% too narrow, by our tests.", "With spin–orbit coupling a gap in r²SCAN+rVV10 is usually too narrow, so it needn't be nearer the real one than the gap without."], "caution": "The crystal's structure or ground state is in some doubt; see the notes after the results.", "values": {"filled_shells": {"Hf 5d": {"electrons_per_atom": 2.1, "centre_eV": -3.83, "lower_mark_eV": -5.4, "upper_mark_eV": -1.7}, "N 2p": {"electrons_per_atom": 4.1, "centre_eV": -3.55, "lower_mark_eV": -5.3, "upper_mark_eV": -1.5}, "I 5p": {"electrons_per_atom": 5.2, "centre_eV": -2.69, "lower_mark_eV": -4.7, "upper_mark_eV": -0.9}}, "shares_within_0.3_eV_of_the_valence_band_top_percent": {"I 5p": 88, "N 2p": 7, "Hf 5d": 4, "the rest": 1}, "shares_within_0.3_eV_of_the_conduction_band_bottom_percent": {"Hf 5d": 81, "N 2p": 10, "I 5p": 6, "the rest": 3}, "shares_of_the_highest_filled_state_percent": {"I 5p": 93, "N 2p": 4, "Hf 5d": 2, "the rest": 1}, "shares_of_the_lowest_empty_state_percent": {"Hf 5d": 81, "N 2p": 10, "I 5p": 8, "the rest": 2}}, "structure": {"cell": {"a": 3.688, "c": 31.475}, "sites": [["Hf", "6c", 0, 0, 0.2068], ["N", "6c", 0, 0, 0.1392], ["I", "6c", 0, 0, 0.3901]], "relaxed_in": "r²SCAN+rVV10", "starting_structure": "a calculated one from the Materials Project"}, "ground_state": {"method": "r²SCAN+rVV10", "program": "our DFT code", "energy_above_hull_meV_per_atom": 40, "magnetic_order": "none"}, "notes_on_the_results": {"notes": ["The remaining notes are on the crystal's structure and ground state.", "The crystal lies 40 meV per atom above another structure of this formula, one built by analogy with a form of ZrNI, in space group Pmmn."]}, "run_times": {"this_property": ["Our DFT code, r²SCAN+rVV10 single point with density of states (6 atoms, 8×8×8 k-mesh, 17×17×17 k-mesh for the density of states): 17 s on 16 vCPUs (AMD EPYC)."]}}